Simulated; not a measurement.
{"formula": "Sb2S3", "space_group": "R-3m", "property": "one free layer's structure and bands, and the energy to peel it off the crystal", "method": {"name": "r²SCAN+rVV10, with HSE06 for the gap that is marked so", "program": "dft", "known_error": "In our tests its exfoliation energies lay within the wide scatter of measurements for three crystals and 35% under the one measurement for a fourth, the gaps of 11 monolayers were on average a fifth narrower than tunnelling spectra give on a substrate (which itself narrows them), and the ionisation energies of three dichalcogenides were within 0.15 eV of the usual values on a substrate, so that with the narrow gaps their affinities came out 0.4 to 0.6 eV too large, while wide-gap BN's ionisation energy was 1.5 eV too small. Those tests were all without HSE06."}, "notes": ["Here k is in the reciprocal vectors of the layer's cell.", "The layer's other figures leave out spin–orbit coupling.", "The shortest contact between the crystal's layers is S–S.", "The layer was relaxed with about 14 Å of vacuum between its images, keeping its symmetry, and wasn't tested for distortions or unstable vibrations. Its cell is converged to about 0.3% by its stress, with any steps made between relaxations in fixed cells.", "The space group and the ground state are the bulk crystal's, as are the sizes of the errors in the later notes, though their warnings about the method hold for the layer too.", "The remaining notes are on the crystal's structure and ground state.", "Without spin–orbit coupling, a narrow gap in r²SCAN+rVV10 of a compound of Sb, Te, Hg or Tl can be too wide as well as too narrow."], "caution": "Some of these results are doubtful; see the notes after them.", "values": {"exfoliation_energy_meV_per_Å2": 18.0, "exfoliation_energy_meV_per_atom": 47, "layer_band_gap_eV": 0.92, "layer_gap_is_direct": false, "layer_least_direct_gap_eV": 1.17, "layer_valence_top_at": "a point near k = (0.22, 0.06)", "layer_conduction_bottom_at": "Γ", "layer_band_gap_hse06_eV": 1.22, "layer_band_gap_with_spin_orbit_eV": 0.83, "layer_ionisation_energy_eV": 5.97, "layer_electron_affinity_eV": 5.05, "layer_magnetic_order": "none", "layer_thickness_between_outermost_nuclei_Å": 6.49, "layer_strain_when_freed_percent": -0.2, "layer_spacing_in_the_crystal_Å": 9.29, "shortest_contact_between_layers_Å": 3.6}, "structure": {"free_layer": {"layer_group_in_its_standard_setting": "p-3m1", "cell": {"a": 3.882, "b": 3.882, "gamma": 120.0}, "columns": ["element", "x", "y", "height_Å"], "atoms": [["Sb", 0.6667, 0.3333, -1.817], ["Sb", 0.3333, 0.6667, 1.817], ["S", 0.3333, 0.6667, -3.247], ["S", 0.0, 0.0, 0.0], ["S", 0.6667, 0.3333, 3.247]], "relaxed_in": "r²SCAN+rVV10"}, "bulk_crystal": {"cell": {"a": 3.891, "c": 27.869}, "sites": [["Sb", "6c", 0, 0, 0.3983], ["S", "3a", 0, 0, 0], ["S", "6c", 0, 0, 0.2172]], "relaxed_in": "r²SCAN+rVV10", "starting_structure": "a calculated one from the Alexandria database"}}, "ground_state": {"method": "r²SCAN+rVV10", "program": "dft", "energy_above_hull_meV_per_atom": 76, "magnetic_order": "none"}, "notes_on_the_results": {"notes": ["Where the edges lie is less sure than the gap, since other valleys may come close.", "In HSE06, by the DFT code, at the same positions and without spin–orbit coupling, the layer's gap is 1.22 eV, indirect by 0.19 eV. The crystal's gap in HSE06 is 0.78 eV.", "In the DFT code's r²SCAN+rVV10, the layer's gap is 0.83 eV with spin–orbit coupling and 0.92 eV without.", "The remaining notes are on the crystal's structure and ground state.", "The crystal lies 76 meV per atom above another structure of this formula, one from the Materials Project in space group Pnma, whose strongest bonds, judged by their lengths, form chains."]}, "run_times": {"this_property": ["r²SCAN+rVV10 single point, 8 runs (5 atoms): from 5 s to 15 s (both of those: 256 k-points) on 4 vCPUs (AMD EPYC), summing to 66 s.", "r²SCAN+rVV10 relaxation in a fixed cell, 3 runs (5 atoms, 64 k-points, cell with vacuum): from 8 s (4 steps) to 9 s (5 steps) on 4 vCPUs (AMD EPYC), summing to 25 s.", "r²SCAN+rVV10 single point with band energies, 6 runs (5 atoms, 64 k-points, cell with vacuum): from 9 s (bands at 41 k-points) to 25 s (bands at 61 k-points) on 4 vCPUs (AMD EPYC), summing to 77 s.", "HSE06 single point with band energies, 2 runs (5 atoms): 13 s (121 k-points, bands at 5 k-points) and 20 s (98 k-points, bands at 2 k-points, cell with vacuum) on 16 vCPUs (AMD EPYC).", "r²SCAN+rVV10+SOC single point with band energies (5 atoms, 98 k-points, bands at 11 k-points, cell with vacuum): 12 s on 16 vCPUs (AMD EPYC).", "Together these used 23 vCPU-minutes."]}}